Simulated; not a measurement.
{"material": "amorphous Zr₇₁Ti₁₄Al₉Hf₆ oxide", "nominal_atomic_percent": {"Al": 3.05, "Hf": 2.03, "O": 66.16, "Ti": 4.74, "Zr": 24.03}, "how_its_cells_were_made": "The learned potential PET-MAD-S 1.6 cooled 6 melts of about 100 atoms (starting temperature 3500 to 3900 K) at 78 to 250 K/ps, with its pressure corrected to DFT's, to 45% of their starting temperature, and then to 300 K in a few ps. VASP, in r²SCAN+rVV10 without spin, then relaxed each glass's atoms and volume at 0 K. Springs kept the hot anions from pairing. So fast a quench leaves more disorder than a real glass has, and the composition may really crystallise or unmix.", "cell": "Number 6 of 6. One cell's values scatter about the glass's.", "atoms_in_the_cell": {"Al": 2, "Hf": 2, "O": 65, "Ti": 5, "Zr": 24}, "structure": {"method": "A learned potential's quench, last relaxed in r²SCAN+rVV10 by our DFT code.", "cubic_cell_side_angstrom": 10.585, "positions_angstrom": {"Al": [[1.82, 10.46, 4.71], [5.65, 6.31, 2.89]], "Hf": [[3.28, 0.37, 8.92], [7.99, 4.41, 1.8]], "O": [[7.79, 8.64, 5.2], [7.06, 1.78, 8.31], [2.92, 9.5, 7.54], [2.31, 0.98, 3.44], [7.73, 3.75, 5.66], [2.13, 8.77, 4.94], [0.49, 6.2, 7.92], [2.42, 3.96, 5.35], [3.14, 6.93, 6.72], [5.24, 4.61, 5.89], [9.97, 8.38, 6.76], [6.16, 7.11, 6.74], [6.18, 4.39, 8.75], [5.26, 7.77, 9.24], [5.23, 10.25, 8.45], [4.09, 9.6, 3.09], [5.08, 1.92, 2.54], [1.64, 0.93, 6.12], [2.27, 6.2, 3.61], [2.64, 3.78, 10.57], [10.32, 9.58, 0.58], [1.85, 3.86, 2.48], [9.86, 0.65, 7.6], [8.25, 5.02, 10.36], [7.46, 2.86, 3.0], [0.21, 4.52, 9.78], [8.38, 0.7, 5.58], [4.59, 4.74, 3.37], [2.96, 4.32, 8.05], [10.21, 5.62, 4.33], [5.52, 10.44, 0.99], [2.95, 9.94, 0.08], [0.06, 0.18, 4.44], [4.04, 1.99, 7.74], [9.34, 8.66, 3.17], [1.74, 1.71, 8.86], [6.83, 7.72, 2.91], [7.21, 2.82, 0.51], [4.15, 6.96, 1.94], [7.2, 7.79, 0.26], [4.15, 1.7, 10.39], [9.99, 3.64, 1.85], [8.51, 6.25, 6.02], [9.6, 1.81, 9.93], [7.96, 10.31, 0.28], [0.24, 3.0, 6.97], [8.8, 4.41, 7.86], [5.68, 1.79, 5.45], [1.66, 8.55, 2.18], [10.04, 7.24, 10.31], [6.19, 5.39, 1.35], [9.16, 6.26, 2.07], [1.45, 1.43, 1.19], [7.14, 5.35, 3.66], [1.72, 6.16, 0.9], [7.83, 9.46, 8.26], [0.69, 9.38, 8.89], [10.18, 2.78, 4.6], [4.7, 7.23, 4.35], [4.27, 5.38, 10.2], [9.15, 0.9, 2.55], [2.34, 7.49, 9.19], [7.93, 6.71, 8.46], [5.43, 9.63, 6.0], [7.01, 10.47, 3.38]], "Ti": [[8.81, 10.31, 3.97], [9.55, 5.91, 9.11], [8.23, 8.05, 6.98], [2.92, 7.99, 3.27], [10.27, 1.33, 6.06]], "Zr": [[9.52, 10.38, 9.34], [1.36, 8.13, 7.34], [8.91, 8.25, 1.19], [0.4, 1.91, 2.92], [1.46, 8.52, 0.15], [6.29, 9.46, 10.01], [4.35, 3.36, 9.3], [8.48, 6.93, 4.06], [2.29, 2.74, 6.86], [6.99, 1.18, 1.77], [2.01, 5.53, 9.37], [5.76, 9.02, 4.09], [4.62, 8.29, 7.37], [6.0, 3.35, 4.28], [0.54, 5.34, 2.52], [3.42, 5.07, 1.62], [3.65, 0.71, 1.77], [8.12, 3.08, 9.3], [6.25, 6.13, 10.05], [6.56, 0.67, 6.74], [3.55, 5.57, 5.22], [0.87, 2.65, 10.36], [9.67, 4.34, 5.86], [6.9, 5.22, 6.92]]}}, "density": {"method": "The volume that VASP's r²SCAN+rVV10 gave after the learned potential's quench.", "known_error": "It was 4% from the measured density (root mean square) in 45 oxide glasses and dense films.", "g_per_cm3": 5.43}, "thermal_conductivity": {"method": "Calculated by the harmonic theory of Allen and Feldman, in r²SCAN+rVV10 without spin, by our plane-wave PAW DFT code. That relaxed the cell's atoms again at its volume, to 0.003 eV/Å, and found its force constants by perturbation theory, at 500 eV and Γ. They were interpolated to 4×4×4 wavevectors, with the long-ranged forces of the Born charges. A mode's diffusivity sums its couplings to the others by the heat flux, and we gave that sum's delta function a Gaussian's standard deviation of 1.2 meV, which is four spacings of the lower half of the modes. The modes have Bose–Einstein statistics, and the structure is frozen at every temperature. Anharmonicity, the long free paths of sound waves, any electrons' heat and a film's interfaces are left out.", "known_error": "It usually reads low, and it failed its check on films. For about 55 bulk oxide glasses at room temperature, it gave a median 0.8 of the measured value, and 0.65 to 1.1 for eight in ten. About a quarter of those were measured as diffusivities, which we multiplied by our own heat capacities. For 19 oxide and nitride films the median was 0.8 too, but that range was 0.5 to 1.6, and it predicted the changes between one laboratory's films no better than assuming none. In–Zn and In–Ga–Zn oxides read 0.45 to 0.75, and no oxide of Hf or Zr could be checked. Other temperatures are nearly unchecked, and the cold values can be much lower still, as Si₃N₄'s was at 100 K.", "at_300_k_w_per_m_k": 0.968, "along_x_y_and_z_at_300_k_w_per_m_k": [0.988, 0.938, 0.979], "by_temperature_w_per_m_k": {"100 K": 0.441, "150 K": 0.642, "200 K": 0.789, "250 K": 0.894, "300 K": 0.968, "400 K": 1.06, "500 K": 1.11, "600 K": 1.14}}, "dielectric_response": {"method": "Perturbation theory in r²SCAN+rVV10 by our DFT code, on a shifted 2×2×2 mesh, with the ions' part from the harmonic modes at Γ. One soft mode can dominate that part in a cell.", "known_error": "These weren't themselves checked against measurements. In 356 oxide cells both constants were a median 2% above those of a method in VASP, whose static constant erred by about 25% against measured oxides. That one was 1.6 to 1.8 times too high for five of nine films with much La or Zr, and only 0.4 to 0.6 of the four highest measured constants, those of Nb₂O₅, SrTa₂O₆, LaLuO₃ and a bismuth borate.", "electronic_dielectric_constant": 4.73, "static_dielectric_constant": 25.2, "mean_born_charges_e": {"Al": 2.93, "Hf": 5.18, "O": -2.54, "Ti": 4.88, "Zr": 5.2}}, "notes_on_the_results": {"remarks": ["1 of the 6 melts showed Bragg peaks at first, and ended amorphous only when cooled again, faster."]}, "run_times": ["r²SCAN+rVV10 relaxation, perturbation theory with a field and Allen–Feldman sums in our DFT code (98 atoms): 564 s on 16 vCPUs (AMD EPYC)."]}